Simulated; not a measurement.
{"material": "amorphous Zr₀.₉Al₀.₁O₁.₉₅ on 3C-SiC", "family": "amorphous insulators on silicon, germanium and other cubic channels", "design": {"channel": "3C-SiC", "host": "Zr", "guest": "Al", "share": 0.1, "nitrogen": 0}, "what": "one periodic stack of amorphous Zr₀.₉Al₀.₁O₁.₉₅ and 3C-SiC(001), with two interfaces", "formula": "Al2Zr22C60O67Si70", "method": "A stack is periodic, with two abrupt interfaces on 3C-SiC(001), and has no native oxide, interlayer, hydrogen or fixed charge. Both of the channel's faces end in Si. The insulator has just enough extra anions to take the electrons of the faces' cut bonds. The insulator was melted and quenched between the faces by the learned potential PET-MAD, with every mass set to 25 u, under restraints that keep the channel whole, its back bonds free of anions, the anions apart and the film unpolarised. Then r²SCAN relaxed it for up to about eight steps at one k-point, with the channel's inner planes held, and lined up the two sides by the potentials at their atoms. The insulator's edges are medians over 6 cells of the glass alone, which PET-MAD quenched and r²SCAN relaxed. They are from PBE0 with 1/ε∞ of exact exchange, in one snapshot of PET-MAD's zero-point and 300 K vibrations. The channel's edges are HSE06's at r²SCAN's lattice, with the valence edge raised as spin–orbit coupling raises r²SCAN's. The code is our DFT code, but for the channel's lattice and spin–orbit shift and the glass's ε∞, which are VASP's.", "check_against_measurements": {"summary": "This method failed its check, against internal photoemission from one group on 12 channels and photoemission from seven groups on silicon. Between channels, a change in the insulator's conduction edge over the channel's valence edge was 0.68 eV off (root mean square), where 0.5 was allowed and predicting no change gives 0.70. A change of insulator was 0.69 eV off for electrons, against 0.64, and 0.87 for holes, against 0.92. Without silica, both were about twice as far off as predicting no change. Against internal photoemission, the conduction edges of insulators other than silica lay 0.5 eV too low on silicon, on average, and 0.5 eV too high on germanium. Barriers for holes were 0.7 eV too high on average, and Al₂O₃'s and HfO₂'s on silicon 0.9 to 2.3 eV too high. Nine of the alloy channels weren't compared, SiGe among them. The channel's gap, which the barrier for electrons subtracts, is unchecked, as are the density, the permittivity and the bonds.", "properties": {}}, "caveats": ["The potential feels no long-range field, and it sets where the ions near the interface end up, and so the interface's dipole. Melting eight pairs again in r²SCAN moved their mean barriers by up to 0.7 eV, and the standard errors leave that out.", "A stack has a gap if r²SCAN gives it over 0.3 eV at its one k-point. The others are averaged in, and the mean is unsound if they are the majority.", "By our own rule, a cell is partly crystallised if its cations' strongest Bragg peak is over half a perfect crystal's. Glassy ones have 0.15 to 0.4 of it, and some lie between.", "The hybrid's gaps of these glasses can miss those of real films by about 2 eV either way. Silica's is 9.9 eV against a measured 8.9 (Afanas'ev and Stesmans, 2000)."], "this_stack": {"electron_barrier_ev": 2.274, "hole_barrier_ev": 1.15, "r2scan_gap_at_one_k_point_ev": 2.506}, "mean_of_all_stacks": {"electron_barrier_ev": 2.302, "hole_barrier_ev": 1.122, "percent_with_a_gap": 100.0}, "partly_crystallised": false, "strongest_bragg_peak_of_the_cations": 0.271, "mean_atom_of_the_channel_faces": {"bonds_to_insulator_anions": 2.0, "bonds_to_insulator_cations": 0.0, "bonds_along_the_face": 0.0, "share_with_under_four_bonds": 0.0}, "largest_force_left_ev_angstrom": 0.059, "quench_ps": 13.8, "structure_from_learned_potential": {"lattice_angstrom": [[8.708, 4.354, 0.0], [-4.354, 8.708, 0.0], [0.0, 0.0, 27.603]], "sites_fractional": [["Si", 0.0086, 0.0018, 0.4729], ["Si", 0.3004, 0.0994, 0.4731], ["Si", 0.167, 0.3807, 0.4787], ["Si", 0.5278, 0.5191, 0.4774], ["Si", 0.4322, 0.8232, 0.4762], ["Si", 0.7234, 0.9075, 0.4702], ["Si", 0.5946, 0.1999, 0.4728], ["Si", 0.881, 0.2945, 0.47], ["Si", 0.8078, 0.6014, 0.4675], ["Si", 0.0879, 0.6833, 0.4792], ["C", 0.2449, 0.2491, 0.4358], ["C", 0.3571, 0.9533, 0.4339], ["C", 0.456, 0.66, 0.4377], ["C", 0.5453, 0.3562, 0.4371], ["C", 0.6531, 0.0533, 0.4332], ["C", 0.7569, 0.7545, 0.4315], ["C", 0.8474, 0.4471, 0.4307], ["C", 0.9482, 0.1469, 0.4331], ["C", 0.0591, 0.8448, 0.4374], ["C", 0.148, 0.5418, 0.4376], ["Si", 0.0988, 0.1993, 0.3942], ["Si", 0.2047, 0.8977, 0.3957], ["Si", 0.3005, 0.6002, 0.3978], ["Si", 0.396, 0.3034, 0.3963], ["Si", 0.503, 0.0019, 0.3936], ["Si", 0.6026, 0.7035, 0.3941], ["Si", 0.696, 0.3999, 0.3938], ["Si", 0.8009, 0.1002, 0.3932], ["Si", 0.9077, 0.8011, 0.394], ["Si", 0.0012, 0.4978, 0.3941], ["C", 0.15, 0.05, 0.3549], ["C", 0.45, 0.15, 0.3549], ["C", 0.35, 0.45, 0.3549], ["C", 0.65, 0.55, 0.3549], ["C", 0.55, 0.85, 0.3549], ["C", 0.85, 0.95, 0.3549], ["C", 0.75, 0.25, 0.3549], ["C", 0.05, 0.35, 0.3549], ["C", 0.95, 0.65, 0.3549], ["C", 0.25, 0.75, 0.3549], ["Si", 0.0, 0.0, 0.3155], ["Si", 0.3, 0.1, 0.3155], ["Si", 0.2, 0.4, 0.3155], ["Si", 0.5, 0.5, 0.3155], ["Si", 0.4, 0.8, 0.3155], ["Si", 0.7, 0.9, 0.3155], ["Si", 0.6, 0.2, 0.3155], ["Si", 0.9, 0.3, 0.3155], ["Si", 0.8, 0.6, 0.3155], ["Si", 0.1, 0.7, 0.3155], ["C", 0.25, 0.25, 0.276], ["C", 0.35, 0.95, 0.276], ["C", 0.45, 0.65, 0.276], ["C", 0.55, 0.35, 0.276], ["C", 0.65, 0.05, 0.276], ["C", 0.75, 0.75, 0.276], ["C", 0.85, 0.45, 0.276], ["C", 0.95, 0.15, 0.276], ["C", 0.05, 0.85, 0.276], ["C", 0.15, 0.55, 0.276], ["Si", 0.1, 0.2, 0.2366], ["Si", 0.2, 0.9, 0.2366], ["Si", 0.3, 0.6, 0.2366], ["Si", 0.4, 0.3, 0.2366], ["Si", 0.5, 1.0, 0.2366], ["Si", 0.6, 0.7, 0.2366], ["Si", 0.7, 0.4, 0.2366], ["Si", 0.8, 0.1, 0.2366], ["Si", 0.9, 0.8, 0.2366], ["Si", 1.0, 0.5, 0.2366], ["C", 0.15, 0.05, 0.1972], ["C", 0.45, 0.15, 0.1972], ["C", 0.35, 0.45, 0.1972], ["C", 0.65, 0.55, 0.1972], ["C", 0.55, 0.85, 0.1972], ["C", 0.85, 0.95, 0.1972], ["C", 0.75, 0.25, 0.1972], ["C", 0.05, 0.35, 0.1972], ["C", 0.95, 0.65, 0.1972], ["C", 0.25, 0.75, 0.1972], ["Si", 0.0, 0.0, 0.1577], ["Si", 0.3, 0.1, 0.1577], ["Si", 0.2, 0.4, 0.1577], ["Si", 0.5, 0.5, 0.1577], ["Si", 0.4, 0.8, 0.1577], ["Si", 0.7, 0.9, 0.1577], ["Si", 0.6, 0.2, 0.1577], ["Si", 0.9, 0.3, 0.1577], ["Si", 0.8, 0.6, 0.1577], ["Si", 0.1, 0.7, 0.1577], ["C", 0.25, 0.25, 0.1183], ["C", 0.35, 0.95, 0.1183], ["C", 0.45, 0.65, 0.1183], ["C", 0.55, 0.35, 0.1183], ["C", 0.65, 0.05, 0.1183], ["C", 0.75, 0.75, 0.1183], ["C", 0.85, 0.45, 0.1183], ["C", 0.95, 0.15, 0.1183], ["C", 0.05, 0.85, 0.1183], ["C", 0.15, 0.55, 0.1183], ["Si", 0.0995, 0.2012, 0.0805], ["Si", 0.202, 0.9031, 0.0787], ["Si", 0.3003, 0.6027, 0.0804], ["Si", 0.397, 0.2998, 0.0796], ["Si", 0.495, 0.0001, 0.0766], ["Si", 0.6026, 0.701, 0.0772], ["Si", 0.7018, 0.3992, 0.0803], ["Si", 0.7993, 0.0999, 0.0808], ["Si", 0.8958, 0.7996, 0.0783], ["Si", 0.9971, 0.5013, 0.0794], ["C", 0.1477, 0.0543, 0.0407], ["C", 0.438, 0.1518, 0.037], ["C", 0.3496, 0.4536, 0.0421], ["C", 0.6561, 0.5466, 0.039], ["C", 0.549, 0.8499, 0.0336], ["C", 0.847, 0.9527, 0.041], ["C", 0.7478, 0.2481, 0.042], ["C", 0.0481, 0.3511, 0.0415], ["C", 0.9428, 0.6491, 0.0368], ["C", 0.2522, 0.7513, 0.0394], ["Si", 0.999, 0.9988, 0.0038], ["Si", 0.2746, 0.1287, 0.9958], ["Si", 0.1947, 0.4168, 0.0044], ["Si", 0.5038, 0.4885, 0.005], ["Si", 0.4014, 0.7741, 0.9961], ["Si", 0.6983, 0.9304, 0.9983], ["Si", 0.5932, 0.2083, 0.0036], ["Si", 0.903, 0.2829, 0.0045], ["Si", 0.8046, 0.5706, 0.9951], ["Si", 0.0984, 0.7035, 0.0029], ["O", 0.7778, 0.6388, 0.8407], ["O", 0.6795, 0.5547, 0.4993], ["O", 0.2407, 0.355, 0.8208], ["O", 0.6412, 0.0739, 0.974], ["O", 0.1154, 0.1286, 0.7075], ["O", 0.977, 0.1543, 0.5974], ["O", 0.3429, 0.6435, 0.8186], ["Zr", 0.7734, 0.5984, 0.7623], ["O", 0.4651, 0.1609, 0.8959], ["O", 0.4077, 0.3322, 0.7164], ["O", 0.7875, 0.3871, 0.7608], ["O", 0.1627, 0.4071, 0.7255], ["O", 0.2989, 0.4763, 0.8985], ["O", 0.4542, 0.5344, 0.5283], ["Zr", 0.755, 0.8113, 0.883], ["O", 0.3702, 0.7351, 0.613], ["O", 0.8177, 0.4306, 0.5945], ["O", 0.1601, 0.5416, 0.6328], ["O", 0.1243, 0.9044, 0.6332], ["O", 0.9327, 0.3385, 0.6717], ["O", 0.007, 0.6876, 0.687], ["Zr", 0.8703, 0.1188, 0.8392], ["O", 0.6158, 0.1258, 0.5977], ["Al", 0.0233, 0.7585, 0.7456], ["O", 0.8439, 0.8179, 0.7525], ["O", 0.7513, 0.5886, 0.6828], ["O", 0.576, 0.5875, 0.7652], ["O", 0.4628, 0.6231, 0.9725], ["O", 0.3608, 0.6133, 0.6984], ["O", 0.2663, 0.2776, 0.6409], ["Zr", 0.2012, 0.7446, 0.6634], ["Zr", 0.1444, 0.1054, 0.6335], ["O", 0.2959, 0.959, 0.8463], ["Zr", 0.2942, 0.5456, 0.5702], ["O", 0.6277, 0.7793, 0.604], ["O", 0.3645, 0.0389, 0.6204], ["O", 0.9691, 0.9555, 0.874], ["O", 0.5289, 0.9052, 0.7804], ["O", 0.4382, 0.463, 0.6277], ["O", 0.8215, 0.0743, 0.6832], ["O", 0.356, 0.8552, 0.5268], ["Zr", 0.4829, 0.9073, 0.5813], ["O", 0.0138, 0.6222, 0.7871], ["O", 0.8549, 0.4158, 0.9719], ["O", 0.7082, 0.9928, 0.8534], ["Zr", 0.924, 0.5232, 0.6453], ["O", 0.1734, 0.7103, 0.8844], ["O", 0.9501, 0.1417, 0.9749], ["O", 0.2026, 0.8078, 0.7374], ["Zr", 0.3959, 0.6573, 0.8906], ["O", 0.561, 0.4825, 0.8756], ["O", 0.4498, 0.1452, 0.502], ["O", 0.4717, 0.2115, 0.8018], ["O", 0.2426, 0.2838, 0.9742], ["O", 0.2374, 0.0465, 0.9477], ["Zr", 0.4171, 0.7321, 0.7586], ["O", 0.9348, 0.6478, 0.5012], ["O", 0.244, 0.3818, 0.53], ["Zr", 0.9213, 0.2078, 0.7279], ["O", 0.1772, 0.6696, 0.5281], ["Zr", 0.4939, 0.0138, 0.8452], ["Zr", 0.4199, 0.3341, 0.8653], ["O", 0.153, 0.0538, 0.5017], ["O", 0.7405, 0.2462, 0.5016], ["Al", 0.2895, 0.4418, 0.6756], ["Zr", 0.6004, 0.2821, 0.7436], ["Zr", 0.4737, 0.2158, 0.6434], ["Zr", 0.7976, 0.2319, 0.6165], ["O", 0.536, 0.1005, 0.706], ["O", 0.1458, 0.559, 0.9763], ["O", 0.0504, 0.8515, 0.9741], ["O", 0.5888, 0.8648, 0.5032], ["O", 0.7689, 0.8628, 0.9526], ["O", 0.7636, 0.6204, 0.9405], ["O", 0.7886, 0.2641, 0.8766], ["O", 0.0133, 0.3414, 0.5009], ["O", 0.983, 0.4698, 0.8773], ["Zr", 0.7813, 0.4675, 0.887], ["Zr", 0.1661, 0.9122, 0.8978], ["O", 0.8625, 0.9548, 0.5011], ["Zr", 0.2368, 0.2532, 0.7575], ["O", 0.7522, 0.1246, 0.7716], ["O", 0.5555, 0.8003, 0.6982], ["O", 0.55, 0.8052, 0.8793], ["O", 0.5518, 0.3515, 0.9742], ["Zr", 0.5563, 0.6401, 0.6498], ["O", 0.0223, 0.1878, 0.7932], ["Zr", 0.1353, 0.5387, 0.84], ["O", 0.654, 0.3088, 0.672], ["O", 0.3441, 0.8172, 0.9435], ["Zr", 0.6804, 0.953, 0.7237]]}, "structure_after_r2scan": {"lattice_angstrom": [[8.708, 4.354, 0.0], [-4.354, 8.708, 0.0], [0.0, 0.0, 27.603]], "sites_fractional": [["Si", 0.0084, 0.0005, 0.4721], ["Si", 0.301, 0.0993, 0.472], ["Si", 0.1694, 0.3786, 0.4773], ["Si", 0.5271, 0.5179, 0.4761], ["Si", 0.4304, 0.8206, 0.4749], ["Si", 0.7219, 0.9065, 0.4698], ["Si", 0.5954, 0.1998, 0.4717], ["Si", 0.8827, 0.2946, 0.4689], ["Si", 0.8073, 0.6009, 0.4669], ["Si", 0.0897, 0.6797, 0.4796], ["C", 0.2457, 0.2481, 0.4346], ["C", 0.357, 0.9523, 0.4334], ["C", 0.4558, 0.659, 0.4367], ["C", 0.5457, 0.356, 0.4362], ["C", 0.6529, 0.0523, 0.4327], ["C", 0.7562, 0.7541, 0.4311], ["C", 0.8482, 0.4474, 0.4301], ["C", 0.9488, 0.1464, 0.4324], ["C", 0.0599, 0.8431, 0.4374], ["C", 0.1496, 0.5409, 0.4371], ["Si", 0.0989, 0.199, 0.394], ["Si", 0.2045, 0.8973, 0.3958], ["Si", 0.3008, 0.5998, 0.3975], ["Si", 0.3965, 0.303, 0.396], ["Si", 0.503, 0.0015, 0.3935], ["Si", 0.6025, 0.7033, 0.3939], ["Si", 0.6965, 0.4002, 0.3937], ["Si", 0.8009, 0.0998, 0.3933], ["Si", 0.9078, 0.8006, 0.3943], ["Si", 0.0019, 0.4978, 0.3941], ["C", 0.15, 0.05, 0.3549], ["C", 0.45, 0.15, 0.3549], ["C", 0.35, 0.45, 0.3549], ["C", 0.65, 0.55, 0.3549], ["C", 0.55, 0.85, 0.3549], ["C", 0.85, 0.95, 0.3549], ["C", 0.75, 0.25, 0.3549], ["C", 0.05, 0.35, 0.3549], ["C", 0.95, 0.65, 0.3549], ["C", 0.25, 0.75, 0.3549], ["Si", 0.0, 0.0, 0.3155], ["Si", 0.3, 0.1, 0.3155], ["Si", 0.2, 0.4, 0.3155], ["Si", 0.5, 0.5, 0.3155], ["Si", 0.4, 0.8, 0.3155], ["Si", 0.7, 0.9, 0.3155], ["Si", 0.6, 0.2, 0.3155], ["Si", 0.9, 0.3, 0.3155], ["Si", 0.8, 0.6, 0.3155], ["Si", 0.1, 0.7, 0.3155], ["C", 0.25, 0.25, 0.276], ["C", 0.35, 0.95, 0.276], ["C", 0.45, 0.65, 0.276], ["C", 0.55, 0.35, 0.276], ["C", 0.65, 0.05, 0.276], ["C", 0.75, 0.75, 0.276], ["C", 0.85, 0.45, 0.276], ["C", 0.95, 0.15, 0.276], ["C", 0.05, 0.85, 0.276], ["C", 0.15, 0.55, 0.276], ["Si", 0.1, 0.2, 0.2366], ["Si", 0.2, 0.9, 0.2366], ["Si", 0.3, 0.6, 0.2366], ["Si", 0.4, 0.3, 0.2366], ["Si", 0.5, 1.0, 0.2366], ["Si", 0.6, 0.7, 0.2366], ["Si", 0.7, 0.4, 0.2366], ["Si", 0.8, 0.1, 0.2366], ["Si", 0.9, 0.8, 0.2366], ["Si", 1.0, 0.5, 0.2366], ["C", 0.15, 0.05, 0.1972], ["C", 0.45, 0.15, 0.1972], ["C", 0.35, 0.45, 0.1972], ["C", 0.65, 0.55, 0.1972], ["C", 0.55, 0.85, 0.1972], ["C", 0.85, 0.95, 0.1972], ["C", 0.75, 0.25, 0.1972], ["C", 0.05, 0.35, 0.1972], ["C", 0.95, 0.65, 0.1972], ["C", 0.25, 0.75, 0.1972], ["Si", 0.0, 0.0, 0.1577], ["Si", 0.3, 0.1, 0.1577], ["Si", 0.2, 0.4, 0.1577], ["Si", 0.5, 0.5, 0.1577], ["Si", 0.4, 0.8, 0.1577], ["Si", 0.7, 0.9, 0.1577], ["Si", 0.6, 0.2, 0.1577], ["Si", 0.9, 0.3, 0.1577], ["Si", 0.8, 0.6, 0.1577], ["Si", 0.1, 0.7, 0.1577], ["C", 0.25, 0.25, 0.1183], ["C", 0.35, 0.95, 0.1183], ["C", 0.45, 0.65, 0.1183], ["C", 0.55, 0.35, 0.1183], ["C", 0.65, 0.05, 0.1183], ["C", 0.75, 0.75, 0.1183], ["C", 0.85, 0.45, 0.1183], ["C", 0.95, 0.15, 0.1183], ["C", 0.05, 0.85, 0.1183], ["C", 0.15, 0.55, 0.1183], ["Si", 0.0999, 0.2004, 0.0801], ["Si", 0.2023, 0.9025, 0.0784], ["Si", 0.3007, 0.602, 0.0801], ["Si", 0.3968, 0.299, 0.0793], ["Si", 0.4955, 0.9996, 0.0764], ["Si", 0.6025, 0.7002, 0.077], ["Si", 0.7023, 0.3985, 0.08], ["Si", 0.7995, 0.0992, 0.0805], ["Si", 0.8961, 0.7993, 0.0781], ["Si", 0.9973, 0.5003, 0.0791], ["C", 0.1481, 0.0531, 0.0401], ["C", 0.4384, 0.1509, 0.0368], ["C", 0.3496, 0.4526, 0.0417], ["C", 0.6563, 0.5455, 0.0387], ["C", 0.549, 0.8489, 0.0334], ["C", 0.8474, 0.9518, 0.0406], ["C", 0.7483, 0.2474, 0.0417], ["C", 0.0483, 0.3501, 0.0412], ["C", 0.9431, 0.6481, 0.0367], ["C", 0.2528, 0.7504, 0.039], ["Si", 0.999, 0.9978, 0.0031], ["Si", 0.2755, 0.1268, 0.9952], ["Si", 0.1952, 0.4149, 0.0038], ["Si", 0.5041, 0.4867, 0.0048], ["Si", 0.4022, 0.7733, 0.9958], ["Si", 0.6987, 0.9285, 0.998], ["Si", 0.5937, 0.2064, 0.0034], ["Si", 0.9033, 0.282, 0.0042], ["Si", 0.805, 0.5704, 0.995], ["Si", 0.0988, 0.7016, 0.0028], ["O", 0.7851, 0.629, 0.8409], ["O", 0.6785, 0.5538, 0.4979], ["O", 0.2477, 0.3464, 0.8215], ["O", 0.6415, 0.0722, 0.9739], ["O", 0.1279, 0.1175, 0.7087], ["O", 0.9902, 0.1414, 0.5985], ["O", 0.3521, 0.6327, 0.8187], ["Zr", 0.7823, 0.5868, 0.7633], ["O", 0.4727, 0.1527, 0.8948], ["O", 0.4185, 0.3202, 0.7156], ["O", 0.7992, 0.3777, 0.761], ["O", 0.1759, 0.394, 0.7257], ["O", 0.3065, 0.4695, 0.8986], ["O", 0.452, 0.5332, 0.5266], ["Zr", 0.7623, 0.8029, 0.8834], ["O", 0.3735, 0.7186, 0.6121], ["O", 0.8352, 0.42, 0.5952], ["O", 0.1683, 0.5287, 0.6341], ["O", 0.143, 0.8915, 0.6319], ["O", 0.9453, 0.3282, 0.6736], ["O", 0.0163, 0.6804, 0.6876], ["Zr", 0.876, 0.111, 0.8404], ["O", 0.631, 0.1369, 0.5967], ["Al", 0.0325, 0.7484, 0.7468], ["O", 0.8534, 0.8057, 0.7529], ["O", 0.7619, 0.5776, 0.6831], ["O", 0.5843, 0.5721, 0.764], ["O", 0.4641, 0.6216, 0.9723], ["O", 0.372, 0.6019, 0.6979], ["O", 0.2772, 0.2666, 0.6395], ["Zr", 0.2102, 0.7317, 0.6648], ["Zr", 0.1566, 0.0933, 0.6347], ["O", 0.3013, 0.95, 0.846], ["Zr", 0.296, 0.5309, 0.5701], ["O", 0.6314, 0.7587, 0.6023], ["O", 0.3807, 0.0281, 0.6198], ["O", 0.974, 0.945, 0.8742], ["O", 0.5358, 0.8939, 0.7801], ["O", 0.448, 0.4516, 0.6271], ["O", 0.8327, 0.0636, 0.6844], ["O", 0.3515, 0.8448, 0.5253], ["Zr", 0.4774, 0.8807, 0.5813], ["O", 0.0231, 0.6096, 0.787], ["O", 0.8551, 0.4142, 0.9712], ["O", 0.7147, 0.9827, 0.8521], ["Zr", 0.9366, 0.5122, 0.6468], ["O", 0.1803, 0.7031, 0.8836], ["O", 0.9504, 0.1414, 0.9744], ["O", 0.2126, 0.7949, 0.7381], ["Zr", 0.4024, 0.6516, 0.8908], ["O", 0.5682, 0.4759, 0.8753], ["O", 0.4504, 0.1461, 0.4997], ["O", 0.4733, 0.2, 0.8008], ["O", 0.2423, 0.2818, 0.9736], ["O", 0.241, 0.0452, 0.9465], ["Zr", 0.4272, 0.7196, 0.7588], ["O", 0.9349, 0.647, 0.4999], ["O", 0.2488, 0.3718, 0.5282], ["Zr", 0.9324, 0.1967, 0.7294], ["O", 0.1764, 0.6574, 0.5289], ["Zr", 0.4998, 0.0042, 0.845], ["Zr", 0.4277, 0.3273, 0.8653], ["O", 0.1534, 0.0529, 0.4997], ["O", 0.7419, 0.2466, 0.4992], ["Al", 0.3007, 0.4288, 0.6761], ["Zr", 0.6111, 0.2741, 0.7438], ["Zr", 0.4864, 0.2073, 0.6432], ["Zr", 0.8118, 0.2229, 0.6185], ["O", 0.5501, 0.0904, 0.7056], ["O", 0.1459, 0.5573, 0.9758], ["O", 0.0524, 0.8497, 0.9738], ["O", 0.5863, 0.8627, 0.5023], ["O", 0.769, 0.8619, 0.9521], ["O", 0.7681, 0.6199, 0.9399], ["O", 0.7881, 0.2583, 0.8756], ["O", 0.0156, 0.3409, 0.4994], ["O", 0.9888, 0.4587, 0.8768], ["Zr", 0.788, 0.4598, 0.8884], ["Zr", 0.1721, 0.9054, 0.898], ["O", 0.8618, 0.9541, 0.4997], ["Zr", 0.2503, 0.2414, 0.7588], ["O", 0.7619, 0.1163, 0.7723], ["O", 0.5663, 0.7898, 0.6978], ["O", 0.5565, 0.7967, 0.8783], ["O", 0.5519, 0.3496, 0.9739], ["Zr", 0.5693, 0.6245, 0.6507], ["O", 0.0303, 0.1753, 0.7947], ["Zr", 0.143, 0.5287, 0.8407], ["O", 0.6657, 0.3027, 0.6738], ["O", 0.3482, 0.8154, 0.9425], ["Zr", 0.6887, 0.9428, 0.7246]]}, "definitions": "The barrier for holes is the channel's valence edge less the insulator's, and that for electrons is the insulator's conduction edge less the channel's. By our own rule, the glass's valence edge passes over one filled level for every 20 anions, which in oxides usually puts it 0.2 to 0.7 eV under the highest, and with nitrogen can put it further. Its conduction edge passes over up to as many empty levels that are spread over fewer than ten atoms.", "run_times": ["r²SCAN and HSE06 on the channel's crystal in our DFT code (8 atoms): 9 s on 16 vCPUs (AMD EPYC).", "melt, quench and vibrations of the glass with PET-MAD, 6 runs (103 atoms): 2,084 to 2,220 s each on 4 vCPUs (AMD EPYC).", "r²SCAN relaxation of the glass in our DFT code, 6 runs (103 atoms): 127 to 911 s each on 16 vCPUs (AMD EPYC, Intel Xeon).", "levels of the glass in our DFT code, once with HSE06 and twice with dielectric-dependent PBE0, 6 runs (103 atoms): 203 to 425 s each on 16 vCPUs (AMD EPYC, Intel Xeon).", "melt and quench of the insulator on the channel with PET-MAD, 10 runs (221 atoms): 503 to 1,249 s each on 16 vCPUs (AMD EPYC, Intel Xeon).", "r²SCAN relaxation of the stack in our DFT code, 10 runs (221 atoms): 75 to 328 s each on 16 vCPUs (AMD EPYC, Intel Xeon)."]}